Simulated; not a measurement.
{"formula": "ZrHTeCl", "space_group": "R3m", "property": "one free layer's structure and bands, and the energy to peel it off the crystal", "method": {"name": "r²SCAN+rVV10", "program": "dft", "known_error": "In our tests its exfoliation energies lay within the wide scatter of measurements for three crystals and 35% under the one measurement for a fourth, the gaps of 11 monolayers were on average a fifth narrower than tunnelling spectra give on a substrate (which itself narrows them), and the ionisation energies of three dichalcogenides were within 0.15 eV of the usual values on a substrate, so that with the narrow gaps their affinities came out 0.4 to 0.6 eV too large, while wide-gap BN's ionisation energy was 1.5 eV too small."}, "notes": ["A layer's two faces differ, and the crystal's layers all point one way, so the free layer's energy includes that of the field across it, which the crystal lacks.", "Here k is in the reciprocal vectors of the layer's cell.", "The layer is polar, so its ionisation energies and affinities are for its lower face and then its upper one, by the heights in its structure.", "The layer's values leave out spin–orbit coupling, which can narrow a gap by several tenths of an eV, and move its edges, where they have Te states.", "The shortest contact between the crystal's layers is Te–Cl.", "The layer was relaxed with about 14 Å of vacuum between its images, keeping its symmetry, and wasn't tested for distortions or unstable vibrations. Its cell is converged to about 0.3% by its stress, with any steps made between relaxations in fixed cells.", "The space group and the ground state are the bulk crystal's, as are the sizes of the errors in the later notes, though their warnings about the method hold for the layer too.", "The remaining notes are on the crystal's structure and ground state.", "The gap in r²SCAN+rVV10 is typically 20 to 30% too narrow, by our tests.", "With spin–orbit coupling a gap in r²SCAN+rVV10 is usually too narrow, so it needn't be nearer the real one than the gap without."], "caution": "Some of these results are doubtful; see the notes after them.", "structure": {"free_layer": {"layer_group_in_its_standard_setting": "p3m1", "cell": {"a": 3.63, "b": 3.63, "gamma": 120.0}, "columns": ["element", "x", "y", "height_Å"], "atoms": [["Zr", 0.3333, 0.6667, -0.134], ["H", 0.6667, 0.3333, -0.116], ["Te", 0.0, 0.0, 1.857], ["Cl", 0.0, 0.0, -1.857]], "relaxed_in": "r²SCAN+rVV10"}, "bulk_crystal": {"cell": {"a": 3.63, "c": 21.138}, "sites": [["Zr", "3a", 0, 0, 0], ["H", "3a", 0, 0, 0.3344], ["Te", "3a", 0, 0, 0.7609], ["Cl", "3a", 0, 0, 0.5857]], "relaxed_in": "r²SCAN+rVV10", "starting_structure": "a calculated one from the Alexandria database"}}, "values": {"exfoliation_energy_meV_per_Å2": 16.7, "exfoliation_energy_meV_per_atom": 48, "exfoliation_energy_from_a_better_stacking_meV_per_Å2": 17.1, "layer_band_gap_eV": 2.07, "layer_gap_is_direct": false, "layer_least_direct_gap_eV": 2.2, "layer_valence_top_at": "a point near k = (0.06, 0.03)", "layer_conduction_bottom_at": "a point 0.4 of the way from Γ to K", "layer_ionisation_energy_eV": [5.14, 5.75], "layer_electron_affinity_eV": [3.07, 3.68], "layer_step_in_vacuum_level_eV": 0.61, "layer_magnetic_order": "none", "layer_thickness_between_outermost_nuclei_Å": 3.71, "layer_strain_when_freed_percent": 0.0, "layer_spacing_in_the_crystal_Å": 7.05, "shortest_contact_between_layers_Å": 3.95}, "ground_state": {"method": "r²SCAN+rVV10", "program": "dft", "energy_above_hull_meV_per_atom": 0, "magnetic_order": "none"}, "notes_on_the_results": {"notes": ["By an estimate from runs of rigid layers, whose atoms were then relaxed, the crystal would gain 0.3 meV/Å² by sliding its layers to another stacking.", "Where the edges lie is less sure than the gap, since other valleys may come close.", "The layer's gap in HSE06 isn't given, since that is set up only for a layer with a gap of its own whose two faces' vacuum levels differ by under 0.5 eV.", "In the DFT code's r²SCAN+rVV10, with no dipole correction, the layer's gap is 1.90 eV with spin–orbit coupling and 2.07 eV without. Without the dipole correction, the field of the layer's images can move both these results, so neither can be set against the 2.07 eV that it has with that correction.", "The gap with spin–orbit coupling isn't given as a value, since its run lacks a dipole correction."]}, "run_times": {"this_property": ["r²SCAN+rVV10 single point, 7 runs (4 atoms): from 4 s (49 k-points, cell with vacuum) to 8 s (196 k-points) on 4 vCPUs (AMD EPYC), summing to 39 s.", "r²SCAN+rVV10 relaxation in a fixed cell, 3 runs (4 atoms): from 6 s (49 k-points, cell with vacuum, 5 steps) to 9 s (196 k-points, 5 steps) on 4 vCPUs (AMD EPYC), summing to 21 s.", "r²SCAN+rVV10 single point with band energies, 6 runs (4 atoms, 49 k-points, cell with vacuum): from 5 s (bands at 15 k-points) to 10 s (bands at 39 k-points) on 4 vCPUs (AMD EPYC), summing to 48 s.", "r²SCAN+rVV10+SOC single point with band energies (4 atoms, 36 k-points, bands at 14 k-points, cell with vacuum): 9 s on 4 vCPUs (AMD EPYC).", "r²SCAN+rVV10+SOC single point with band energies (4 atoms, 36 k-points, with a search for the band edges over many further k-points, cell with vacuum): 9 s on 16 vCPUs (AMD EPYC).", "Together these used 10 vCPU-minutes."]}}